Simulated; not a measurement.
{"formula": "Ba2Pd4Ge3As", "space_group": "P-4m2", "property": "electric field gradients and quadrupole couplings", "method": {"name": "r²SCAN", "program": "dft", "known_error": "In our tests on 74 crystals, 83 quadrupole couplings of various elements lay typically 10% from the measured ones, and within 25% four times in five, though small ones can be far off."}, "notes": ["The gradients are for atoms at rest. Vzz is the tensor's principal value of largest size. A coupling is the size of eQVzz/h, for the isotope's tabulated quadrupole moment Q (Stone, IAEA, INDC(NDS)-0833, 2021). A site's number counts its element's sites in the structure's order."], "caution": "Some of these results are doubtful; see the notes after them.", "structure": {"cell": {"a": 4.568, "c": 10.153}, "sites": [["Ba", "2g", 0, 0.5, 0.256], ["Pd", "1a", 0, 0, 0], ["Pd", "1b", 0.5, 0.5, 0], ["Pd", "2g", 0, 0.5, 0.6214], ["Ge", "1c", 0.5, 0.5, 0.5], ["Ge", "2g", 0, 0.5, 0.8865], ["As", "1d", 0, 0, 0.5]], "relaxed_in": "r²SCAN", "starting_structure": "a calculated one from the Alexandria database"}, "values": {"sites": {"Ba": {"Vzz_1e21_V_per_m2": 1.31, "asymmetry": 0.16, "isotope": "137Ba", "quadrupole_coupling_size_MHz": 7.46, "highest_NQR_line_MHz": 3.74}, "Pd1": {"Vzz_1e21_V_per_m2": null}, "Pd2": {"Vzz_1e21_V_per_m2": null}, "Pd3": {"Vzz_1e21_V_per_m2": null}, "Ge1": {"Vzz_1e21_V_per_m2": -13.8, "asymmetry": 0.0, "isotope": "73Ge", "quadrupole_coupling_size_MHz": 65.2, "highest_NQR_line_MHz": 10.9}, "Ge2": {"Vzz_1e21_V_per_m2": -1.1, "asymmetry": 0.5, "isotope": "73Ge", "quadrupole_coupling_size_MHz": 5.2, "highest_NQR_line_MHz": 0.849}, "As": {"Vzz_1e21_V_per_m2": -12.8, "asymmetry": 0.0, "Vzz_axis": "along c", "isotope": "75As", "quadrupole_coupling_size_MHz": 96.0, "highest_NQR_line_MHz": 48.0}}}, "ground_state": {"method": "r²SCAN", "program": "dft", "energy_above_hull_meV_per_atom": 65, "magnetic_order": "none"}, "notes_on_the_results": {"notes": ["In 10²¹ V/m², Vzz comes out as +7.44 (asymmetry 0.00) at Pd1, +7.27 (asymmetry 0.00) at Pd2 and +3.81 (asymmetry 0.38) at Pd3. That isn't given as a value, since it's what is left of large parts that cancel, on which our codes have disagreed.", "By Löwdin's projections, As's p orbital along the axis of Vzz holds 1.30 electrons, and the two across it 1.12 each on average. These counts move charge from anions to cations, so they compare only between sites with like neighbours, and to about 0.03 electron. In our tests an imbalance of under 0.2 electron followed the gradient poorly.", "At Ba, Ge1 and Ge2, a coarser mesh of k-points may change the gradient by up to a quarter, or by 0.04 × 10²¹ V/m² where it is small."]}, "run_times": {"this_property": ["r²SCAN single point with electric field gradients, 2 runs (10 atoms): 19 s (968 k-points) and 31 s (1,960 k-points) on 16 vCPUs (AMD EPYC).", "r²SCAN single point (10 atoms, 432 k-points): 49 s on 4 vCPUs (AMD EPYC).", "Together these used 17 vCPU-minutes."]}}